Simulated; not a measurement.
{"formula": "C20H12FeN8Pt", "space_group": "P-1", "property": "electric field gradients and quadrupole couplings", "method": {"name": "r²SCAN+rVV10", "program": "dft", "known_error": "In our tests on 74 crystals, 83 quadrupole couplings of various elements lay typically 10% from the measured ones, and within 25% four times in five, though small ones can be far off."}, "notes": ["The gradients are for atoms at rest. Vzz is the tensor's principal value of largest size. A coupling is the size of eQVzz/h, for the isotope's tabulated quadrupole moment Q (Stone, IAEA, INDC(NDS)-0833, 2021). A site's number counts its element's sites in the structure's order.", "Spin–orbit coupling is left out, which can move the gradients at and beside Pt. In our tests it moved some heavy elements' by next to nothing, and Bi's in Bi₂Se₃ by over half.", "Our tests had no ²H, and no ¹⁴N in a molecule. Where water or a CH₃, NH₃ or NH₄ group turns, a measured coupling is an average, and can be far smaller.", "The remaining notes are on the crystal's structure and ground state.", "The gap in r²SCAN+rVV10 is typically 20 to 30% too narrow, by our tests."], "values": {"sites": {"Fe": {"Vzz_1e21_V_per_m2": -2.31, "asymmetry": 0.23}, "Pt": {"Vzz_1e21_V_per_m2": null}, "C1": {"Vzz_1e21_V_per_m2": 3.06, "asymmetry": 0.06}, "C2": {"Vzz_1e21_V_per_m2": 3.64, "asymmetry": 0.16}, "C3": {"Vzz_1e21_V_per_m2": 3.09, "asymmetry": 0.23}, "C4": {"Vzz_1e21_V_per_m2": 3.0, "asymmetry": 0.08}, "C5": {"Vzz_1e21_V_per_m2": 3.08, "asymmetry": 0.68}, "C6": {"Vzz_1e21_V_per_m2": 3.1, "asymmetry": 0.31}, "C7": {"Vzz_1e21_V_per_m2": 3.34, "asymmetry": 0.11}, "C8": {"Vzz_1e21_V_per_m2": 2.95, "asymmetry": 0.24}, "C9": {"Vzz_1e21_V_per_m2": -4.59, "asymmetry": 0.06}, "C10": {"Vzz_1e21_V_per_m2": -4.61, "asymmetry": 0.05}, "N1": {"Vzz_1e21_V_per_m2": -6.66, "asymmetry": 0.49, "Vzz_axis": "at 47° to its shortest bond (to C)", "isotope": "14N", "quadrupole_coupling_size_MHz": 3.29, "highest_NQR_line_MHz": 2.87}, "N2": {"Vzz_1e21_V_per_m2": -4.83, "asymmetry": 0.11, "Vzz_axis": "towards a neighbouring C", "isotope": "14N", "quadrupole_coupling_size_MHz": 2.38, "highest_NQR_line_MHz": 1.85}, "N3": {"Vzz_1e21_V_per_m2": -11.2, "asymmetry": 0.16, "Vzz_axis": "at 45° to its shortest bond (to C)", "isotope": "14N", "quadrupole_coupling_size_MHz": 5.53, "highest_NQR_line_MHz": 4.37}, "N4": {"Vzz_1e21_V_per_m2": -4.88, "asymmetry": 0.14, "Vzz_axis": "towards a neighbouring C", "isotope": "14N", "quadrupole_coupling_size_MHz": 2.41, "highest_NQR_line_MHz": 1.89}, "H1": {"Vzz_1e21_V_per_m2": 2.83, "asymmetry": 0.06, "isotope": "2H", "quadrupole_coupling_size_MHz": 0.196, "highest_NQR_line_MHz": 0.15}, "H2": {"Vzz_1e21_V_per_m2": 2.78, "asymmetry": 0.06, "isotope": "2H", "quadrupole_coupling_size_MHz": 0.192, "highest_NQR_line_MHz": 0.147}, "H3": {"Vzz_1e21_V_per_m2": 2.78, "asymmetry": 0.08, "isotope": "2H", "quadrupole_coupling_size_MHz": 0.192, "highest_NQR_line_MHz": 0.148}, "H4": {"Vzz_1e21_V_per_m2": 2.78, "asymmetry": 0.07, "isotope": "2H", "quadrupole_coupling_size_MHz": 0.192, "highest_NQR_line_MHz": 0.147}, "H5": {"Vzz_1e21_V_per_m2": 2.86, "asymmetry": 0.05, "isotope": "2H", "quadrupole_coupling_size_MHz": 0.197, "highest_NQR_line_MHz": 0.15}, "H6": {"Vzz_1e21_V_per_m2": 2.76, "asymmetry": 0.07, "isotope": "2H", "quadrupole_coupling_size_MHz": 0.19, "highest_NQR_line_MHz": 0.146}}}, "structure": {"cell": {"a": 7.058, "b": 7.068, "c": 9.916, "alpha": 72.4, "beta": 74.95, "gamma": 89.86}, "sites": [["Fe", "1a", 0, 0, 0], ["Pt", "1e", 0.5, 0.5, 0], ["C", "2i", 0.0571, 0.2393, 0.4907], ["C", "2i", 0.0802, 0.6138, 0.7109], ["C", "2i", 0.0805, 0.3221, 0.3391], ["C", "2i", 0.1308, 0.7806, 0.4091], ["C", "2i", 0.1407, 0.8612, 0.2589], ["C", "2i", 0.213, 0.1738, 0.5536], ["C", "2i", 0.2677, 0.6332, 0.6109], ["C", "2i", 0.295, 0.7168, 0.4618], ["C", "2i", 0.3057, 0.6997, 0.9762], ["C", "2i", 0.3188, 0.3063, 0.9777], ["N", "2i", 0.0161, 0.0916, 0.7896], ["N", "2i", 0.188, 0.8145, 0.9733], ["N", "2i", 0.1968, 0.1073, 0.6946], ["N", "2i", 0.2033, 0.1929, 0.974], ["H", "2i", 0.0635, 0.5477, 0.8275], ["H", "2i", 0.2254, 0.3368, 0.2626], ["H", "2i", 0.2803, 0.8841, 0.176], ["H", "2i", 0.3602, 0.178, 0.4828], ["H", "2i", 0.3908, 0.5798, 0.6544], ["H", "2i", 0.439, 0.7348, 0.3838]], "relaxed_in": "r²SCAN+rVV10", "starting_structure": "a measured one from the Crystallography Open Database"}, "ground_state": {"method": "r²SCAN+rVV10", "program": "dft", "energy_above_hull_meV_per_atom": 250, "magnetic_order": "none"}, "notes_on_the_results": {"notes": ["In 10²¹ V/m², Vzz comes out as +60.0 (asymmetry 0.04) at Pt. That isn't given as a value, since it's what is left of large parts that cancel, on which our codes have disagreed.", "By Löwdin's projections, N1's p orbital along the axis of Vzz holds 1.46 electrons, and the two across it 1.15 each on average; N3's p orbital along the axis of Vzz holds 1.58 electrons, and the two across it 1.07 each on average; N4's p orbital along the axis of Vzz holds 1.42 electrons, and the two across it 1.22 each on average. These counts move charge from anions to cations, so they compare only between sites with like neighbours, and to about 0.03 electron. In our tests such counts followed large changes of a gradient, but not always those of about 10%."]}, "run_times": {"this_property": ["r²SCAN+rVV10 single point with electric field gradients (42 atoms, 120 k-points): 32 s on 16 vCPUs (AMD EPYC).", "r²SCAN+rVV10 single point (42 atoms, 120 k-points): 36 s on 16 vCPUs (AMD EPYC).", "Together these used 18 vCPU-minutes."]}}